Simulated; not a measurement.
{"film": "amorphous GeSe₂", "guest": "Zr", "method": "Plane-wave PAW DFT in our DFT code, at Γ, in fixed periodic cells with one added atom of the guest. Many starts were proposed by a learned potential, and r²SCAN found every structure here, with a cutoff of 330 eV, coarse grids and a held total spin. Energies are single points at those structures, with a free spin and the program's search for lower electronic states, in r²SCAN, r²SCAN+rVV10 and PBEsol at 570 eV, and in HSE06 and DD-PBE0 at 510 eV. (The cutoffs are smooth, and the program's warnings quote their upper ends, 10% higher.) Another method may prefer another site, spin or path than r²SCAN's. DD-PBE0 is PBE0 with 1/ε∞ of exact exchange, here 0.18. A full shell with a wide gap was tested for a magnetic state only in r²SCAN. There is no spin–orbit coupling, and no thermal or zero-point term. A cell's highest filled and lowest empty Kohn–Sham levels are given where they lie at the guest, shifted for its images, which can put them outside the gap.", "cells": "The film is modelled by 6 periodic cells, with no surface, which were chosen from 10 for a low energy and a wide gap. First a learned NEP potential quenched them from the melt at a median rate of about 0.5 K/ps under 0.3 GPa, and the learned PET-MAD-S 1.6 annealed those. r²SCAN, in an earlier build of our DFT code, then aged each by keeping whichever of over 100 local disturbances lowered it, and r²SCAN+rVV10 relaxed it to zero stress. This record uses 3 of them. ", "check_against_measurements": "We found no measured energy of solution or charge level to check these against. In As₂Se₃, cells with Cu, Ag or Au are stablest at −1 at mid-gap, while tracers of all three drift as about +1 in the real glass. In HSE06, +1 lies under 0.1 eV higher (4% of the gap or less). The guest's Bader charge is nearly the same at both, so the glass holds the two further electrons. Ten ions' bonds in silica, two silicate glasses and As₂Se₃ were a mean of 3.7% from those in X-ray absorption, and mostly too long, which missed our mark of 3%. The measured ions have compensating charges nearby, which these lack, and six are in a glass of another composition.", "known_errors": "Cells scatter by a median 0.14 eV, and in 10 trials another seed's first search moved the stablest energy by a mean of 0.15 eV (each about 6% of a typical one), and at worst by 0.65 eV. In cells four times as large, 9 energies at charge +1 moved by a mean of 0.02 eV (about 1%), 16 at +2 by 0.10 eV (2%), and 10 at higher charges by 0.25 eV (5%), and at worst by 0.53 eV. About a tenth of charged sites have a potential that is centred away from the guest, and can be further off. VASP's r²SCAN, at the same structures, differed from 21 energies of solution by a mean of 0.04 eV (1.5%). A search twice as hard found a site over 0.1 eV lower for 16 of 81 charges, and ended that much higher for 3. Real films have rarer and deeper sites, and other defects, than a few small cells do, and their density may differ.", "film_alone": {"atoms_in_a_cell": {"Ge": 34, "Se": 68}, "density_g_per_cm3": 4.15, "r²SCAN_permittivity_at_Γ_as_a_median_of_three_cells": {"static": 7.86, "optical": 5.7}, "flaws_summed_over_these_cells": {"Ge with 2 bonds": 5, "Ge with 3 bonds": 3, "Se with 3 bonds": 4, "Se with 1 bonds": 1}}, "definitions": "An energy of solution is that of moving one atom from its own crystal (hcp Zr, relaxed in each semilocal method on a dense mesh), or from the vacuum, to the lowest site found in a cell. Any electrons go to or from the middle of that method's gap. A real contact sets another Fermi level, and each eV higher adds the charge × 1 eV, so a negative energy needn't mean that the metal dissolves. A charge is the whole cell's, and needn't be the guest's oxidation state. Its images are corrected by Kumagai and Oba's scheme. Charges from 0 to +4 were tried. A learned potential relaxed over 100 starts in a cell, in its voids and its bonds, and at each charge r²SCAN relaxed the lowest few and some others. The guest replaces no atom, so a slow reaction with the film could end lower. A charge has values only if r²SCAN leaves no loose electron, hole or spin in the film in at least half of the cells, though the film's own bonds may take up or give a pair of electrons. A level under 0 or over the gap lies in a band. Two of the film's atoms count as bonded up to 0.33 Å over their covalent radii's sum, unless both are Si, Ge, B or P and they share two or more N, O or C neighbours. A bond is listed as broken or made only if their distance also changes by over 0.5 Å, and a metal's contacts with metals, Si or Ge aren't listed.", "stablest_charge_at_mid-gap": {"r²SCAN": "0", "r²SCAN+rVV10": "0", "PBEsol": "0", "HSE06": "0", "DD-PBE0": "0"}, "its_mean_energy_of_solution_eV": {"from_its_crystal": {"r²SCAN": -3.84, "r²SCAN+rVV10": -3.91, "PBEsol": -3.43}, "from_the_free_atom": {"r²SCAN": -9.5, "r²SCAN+rVV10": -9.87, "PBEsol": -10.22, "HSE06": -9.38, "DD-PBE0": -9.44}}, "references'_moments_μB": {"the_free_atom": 4.0}, "methods_agree_on": {"the_stablest_charge": true, "the_sign_from_its_crystal": true, "the_sign_from_the_free_atom": true}, "by_charge": {"0": {"mean_from_its_crystal_eV": {"r²SCAN": -3.84, "r²SCAN+rVV10": -3.91, "PBEsol": -3.43}, "mean_from_the_free_atom_eV": {"r²SCAN": -9.5, "r²SCAN+rVV10": -9.87, "PBEsol": -10.22, "HSE06": -9.38, "DD-PBE0": -9.44}, "r²SCAN_lowest_sites": {"cell 1": {"from_its_crystal_eV": -3.14, "film's_bonds_changed": {"broken": {"Ge–Se": 1, "Se–Se": 1}}, "neighbours_Å": "Se 2.63, Se 2.64, Se 2.71, Se 2.79, Se 2.95, Se 2.97, Se 2.98", "guest's_Bader_charge_e": 1.97, "cell's_moment_μB": 0, "atoms_within_3.6_Å_of_the_guest_xyz": "Se -2.36 -0.74 -0.88; Se 0.41 1.40 -2.20; Se 2.34 -1.11 -0.79; Se 1.13 2.41 0.82; Se -1.83 0.86 2.15; Se 1.39 -0.53 2.57; Se -0.29 -2.91 0.57; Ge 1.95 -2.37 1.12"}, "cell 2": {"from_its_crystal_eV": -4.39, "film's_bonds_changed": {"broken": {"Ge–Se": 9, "Se–Se": 1}, "made": {"Ge–Se": 7, "Ge–Ge": 2}}, "neighbours_Å": "Se 2.51, Se 2.55, Se 2.64, Se 2.83, Se 2.98, Se 3.01, Se 3.54", "guest's_Bader_charge_e": 1.94, "cell's_moment_μB": 0, "atoms_within_3.6_Å_of_the_guest_xyz": "Se -0.44 1.77 1.73; Se 2.50 0.52 -0.08; Se -0.03 -2.19 1.47; Se -1.15 1.36 -2.20; Se 1.64 -1.52 -1.96; Se -2.91 -0.29 0.72; Ge 1.89 2.39 1.35; Ge 1.39 -3.13 -0.13; Se -1.85 -2.12 -2.14"}, "cell 3": {"from_its_crystal_eV": -3.97, "film's_bonds_changed": {"broken": {"Ge–Se": 3, "Se–Se": 1}, "made": {"Ge–Se": 2}}, "neighbours_Å": "Se 2.56, Se 2.63, Se 2.68, Se 2.71, Se 2.87, Se 2.99", "guest's_Bader_charge_e": 2.02, "cell's_moment_μB": 0, "atoms_within_3.6_Å_of_the_guest_xyz": "Se -0.19 -0.08 2.55; Se 1.52 -2.11 -0.40; Se -2.11 -1.62 -0.29; Se 1.82 1.85 0.78; Se 0.72 0.82 -2.65; Se -1.69 2.43 -0.41; Ge -1.73 -1.77 2.00; Ge 2.03 -1.22 -2.47; Ge 1.93 2.53 -1.40"}}}, "+2": {"mean_from_its_crystal_eV": {"r²SCAN": -2.56, "r²SCAN+rVV10": -2.64, "PBEsol": -2.42}, "mean_from_the_free_atom_eV": {"r²SCAN": -8.23, "r²SCAN+rVV10": -8.6, "PBEsol": -9.21, "HSE06": -8.17, "DD-PBE0": -8.21}, "r²SCAN_lowest_sites": {"cell 1": {"from_its_crystal_eV": -2.35, "charge_correction_in_that_eV": 0.67, "film's_bonds_changed": {"broken": {"Ge–Se": 1}}, "neighbours_Å": "Se 2.56, Se 2.59, Se 2.73, Se 2.78, Se 2.78, Ge 2.92", "guest's_Bader_charge_e": 1.94, "cell's_moment_μB": 0, "atoms_within_3.6_Å_of_the_guest_xyz": "Se -2.38 0.40 -0.84; Se 0.71 1.62 1.89; Se 1.21 1.60 -1.85; Se -0.73 -1.07 2.46; Se 2.41 -1.38 0.17; Ge -0.58 -2.72 -0.90; Ge 3.20 0.38 -1.29; Ge 1.86 -0.60 3.01; Ge 1.41 3.31 0.09"}, "cell 2": {"from_its_crystal_eV": -2.35, "charge_correction_in_that_eV": 0.75, "film's_bonds_changed": {"broken": {"Ge–Se": 9, "Se–Se": 1}, "made": {"Ge–Se": 7, "Ge–Ge": 2}}, "neighbours_Å": "Se 2.61, Se 2.67, Se 2.71, Se 2.83, Se 2.85, Se 2.88, Se 3.00", "guest's_Bader_charge_e": 1.98, "cell's_moment_μB": 0, "atoms_within_3.6_Å_of_the_guest_xyz": "Se 0.20 -1.93 1.75; Se -0.54 1.94 1.76; Se 2.54 0.94 0.16; Se 1.98 -1.30 -1.55; Se -2.71 -0.02 0.89; Se -1.04 1.60 -2.16; Se -1.57 -1.80 -1.81; Ge 1.53 2.77 1.18; Ge 1.63 -2.98 0.22"}, "cell 3": {"from_its_crystal_eV": -2.97, "charge_correction_in_that_eV": 0.65, "film's_bonds_changed": {"broken": {"Ge–Se": 1, "Se–Se": 1}, "made": {"Ge–Se": 1}}, "neighbours_Å": "Se 2.57, Se 2.59, Se 2.60, Se 2.82, Se 2.88, Se 3.00", "guest's_Bader_charge_e": 2.02, "cell's_moment_μB": 0, "atoms_within_3.6_Å_of_the_guest_xyz": "Se -1.40 0.91 1.95; Se 1.17 2.00 -1.16; Se -2.21 -0.32 -1.33; Se 1.29 -1.75 -1.79; Se 1.94 0.32 2.11; Se -0.50 -2.61 1.39; Ge -1.03 -1.88 -2.59; Ge 2.96 1.58 0.29"}}}, "+4": {"mean_from_its_crystal_eV": {"r²SCAN": 0.29, "r²SCAN+rVV10": 0.18, "PBEsol": -0.19}, "mean_from_the_free_atom_eV": {"r²SCAN": -5.38, "r²SCAN+rVV10": -5.78, "PBEsol": -6.98, "HSE06": -5.45, "DD-PBE0": -5.55}, "r²SCAN_lowest_sites": {"cell 1": {"from_its_crystal_eV": 0.18, "charge_correction_in_that_eV": 2.42, "film's_bonds_changed": {"broken": {"Ge–Se": 3}, "made": {"Ge–Se": 2}}, "neighbours_Å": "Se 2.57, Se 2.59, Se 2.73, Se 2.75, Se 2.76, Ge 3.00", "guest's_Bader_charge_e": 1.97, "cell's_moment_μB": 0, "atoms_within_3.6_Å_of_the_guest_xyz": "Se -2.42 0.38 -0.80; Se 0.80 1.72 1.77; Se 1.14 1.54 -1.95; Se 2.33 -1.46 0.07; Se -0.91 -1.08 2.37; Ge -0.64 -2.69 -1.15; Ge 3.10 0.29 -1.42"}, "cell 2": {"from_its_crystal_eV": 0.54, "charge_correction_in_that_eV": 2.01, "film's_bonds_changed": {"broken": {"Ge–Se": 1}, "made": {"Ge–Se": 1}}, "neighbours_Å": "Se 2.57, Se 2.65, Se 2.75, Se 2.76, Se 2.82, Se 2.93", "guest's_Bader_charge_e": 1.98, "cell's_moment_μB": 0, "atoms_within_3.6_Å_of_the_guest_xyz": "Se 1.89 -1.73 -0.22; Se -1.95 -1.70 -0.58; Se 0.56 0.39 -2.66; Se 0.17 -0.76 2.64; Se 0.58 2.58 0.99; Se -1.89 1.74 -1.40; Ge -1.85 -0.36 -2.81; Ge 1.76 -1.68 -2.54; Ge -0.64 1.68 3.06"}, "cell 3": {"from_its_crystal_eV": 0.15, "charge_correction_in_that_eV": 2.38, "film's_bonds_changed": {"broken": {"Ge–Se": 1}, "made": {"Ge–Se": 1}}, "neighbours_Å": "Se 2.54, Se 2.75, Se 2.76, Se 2.80, Se 2.81, Se 2.93, Se 3.02, Ge 3.03", "guest's_Bader_charge_e": 1.96, "cell's_moment_μB": 0, "atoms_within_3.6_Å_of_the_guest_xyz": "Se 0.44 2.29 -1.00; Se 0.51 -1.98 -1.84; Se 0.90 0.81 2.48; Se -2.54 0.55 1.02; Se -2.46 0.20 -1.34; Se 2.93 -0.18 -0.07; Se -1.07 -2.34 1.59; Ge 2.14 2.05 0.65; Ge -1.83 -2.05 -2.31"}}}}, "charges_with_no_value": {"+1": "In r²SCAN much of the spin lies in the film, away from the guest, in most or all of the cells.", "+3": "In r²SCAN a hole lies in the film, or in a new bond between its anions, in most or all of the cells."}, "doubts": ["Some of these results are doubtful; see the notes after them."], "notes_on_the_results": {"doubts": ["No lower charge than the stablest was tried.", "At charge 0 in cell 1, the guest binds to or undoes a flaw of the cell's own (Ge with 2 bonds), which may hold some of the charge, and may be rarer in a real film.", "At charge 0 in cell 1, the film ends 0.15 eV lower in r²SCAN once the guest is taken out again, and that gain isn't counted.", "At charge 0 in cell 2, the guest binds to or undoes a flaw of the cell's own (Ge with 2 bonds, Ge with 3 bonds, Se with 3 bonds), which may hold some of the charge, and may be rarer in a real film.", "At charge 0 in cell 3, the guest binds to or undoes a flaw of the cell's own (Se with 1 bonds, Se with 3 bonds), which may hold some of the charge, and may be rarer in a real film.", "At charge 0, the cells' sites rank quite differently in PBEsol than in r²SCAN, so the mean there is probably too high, and its levels unsure.", "At charge +2 in cell 1, the guest binds to or undoes a flaw of the cell's own (Ge with 2 bonds, Ge with 3 bonds), which may hold some of the charge, and may be rarer in a real film.", "At charge +2 in cell 2, in r²SCAN, r²SCAN+rVV10 and PBEsol, a hole lies in the film, or in a new bond between its anions.", "At charge +2 in cell 2, the guest binds to or undoes a flaw of the cell's own (Ge with 2 bonds, Ge with 3 bonds, Se with 3 bonds), which may hold some of the charge, and may be rarer in a real film.", "At charge +2 in cell 3, the guest binds to or undoes a flaw of the cell's own (Se with 1 bonds, Se with 3 bonds), which may hold some of the charge, and may be rarer in a real film.", "At charge +4 in cell 1, the guest binds to or undoes a flaw of the cell's own (Ge with 2 bonds, Ge with 3 bonds), which may hold some of the charge, and may be rarer in a real film.", "At charge +4 in cell 2, the guest binds to or undoes a flaw of the cell's own (Ge with 2 bonds), which may hold some of the charge, and may be rarer in a real film.", "At charge +4 in cell 3, the guest binds to or undoes a flaw of the cell's own (Se with 1 bonds, Se with 3 bonds), which may hold some of the charge, and may be rarer in a real film."]}, "run_times": ["the guest's starting places, by geometry alone, 3 runs: 7 s each on 4 vCPUs (AMD EPYC 9755).", "relaxations with a learned potential, and not DFT, 30 runs (103 atoms): 4 to 21 s each on one shared H100.", "relaxations at each charge, in r²SCAN at the searches' cutoff, in our DFT code, 3 runs (103 atoms): 235 to 246 s each on one H100.", "single points in r²SCAN, then r²SCAN+rVV10, then PBEsol, with the search for lower states, in our DFT code, 12 runs (102 to 103 atoms): 239 to 770 s each on 8 vCPUs (AMD EPYC, AMD EPYC 9755).", "single points in HSE06, then DD-PBE0, with the search for lower states, in our DFT code, 3 runs (102 atoms): 45 to 49 s each on one H200.", "relaxations at each charge, in r²SCAN at the searches' cutoff, in our DFT code, 3 runs (103 atoms): 1,148 to 2,321 s each on 4 vCPUs (AMD EPYC 9755).", "single points in HSE06, then DD-PBE0, with the search for lower states, in our DFT code, 9 runs (103 atoms): 51 to 82 s each on one H100.", "relaxations of the film with the guest taken out, in r²SCAN at the searches' cutoff, in our DFT code, 3 runs (102 atoms): 758 to 964 s each on 4 vCPUs (AMD EPYC 9755).", "single points in r²SCAN, with the search for lower states, in our DFT code, 3 runs (102 atoms): 477 to 641 s each on 8 vCPUs (AMD EPYC 9755).", "the free atom in r²SCAN, in our DFT code (1 atoms): 1,480 s on 8 vCPUs (AMD EPYC 9755).", "the free atom in r²SCAN+rVV10, in our DFT code (1 atoms): 1,393 s on 8 vCPUs (AMD EPYC 9755).", "the free atom in PBEsol, in our DFT code (1 atoms): 1,204 s on 8 vCPUs (AMD EPYC 9755).", "the free atom in HSE06, in our DFT code (1 atoms): 2,988 s on 8 vCPUs (AMD EPYC 9755).", "the free atom in DD-PBE0, in our DFT code (1 atoms): 1,629 s on 8 vCPUs (AMD EPYC 9755).", "the guest's own crystal, relaxed in r²SCAN, in our DFT code (2 atoms): 22 s on 8 vCPUs (AMD EPYC 9755).", "the guest's own crystal, relaxed in r²SCAN+rVV10, in our DFT code (2 atoms): 23 s on 8 vCPUs (AMD EPYC 9755).", "the guest's own crystal, relaxed in PBEsol, in our DFT code (2 atoms): 19 s on 8 vCPUs (AMD EPYC 9755)."]}